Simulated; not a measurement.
{"material": "amorphous In₁₀Te₉₀", "family": "selector and phase-change alloys", "design": {"base": "Te", "second": "In", "second_percent": 10, "third": null, "third_percent": 0, "fourth": null, "fourth_percent": 0}, "nominal_atomic_percent": {"In": 10.0, "Te": 90.0}, "method": "A learned potential (a NEP) made 4 melts of about 100 atoms at 1400 K. The DFT code then cooled them on r²SCAN+rVV10's own forces, from 1200 to 300 K at 14 K/ps under 0.3 GPa, at Γ, with large-core PAW datasets, a cutoff of 300 eV, a smearing of 0.15 eV, steps of 12 fs and a loose convergence of the electrons. It then relaxed the atoms and the volume at 0 K, with its usual datasets. The load was chosen to bring six trial glasses near their measured densities when a learned potential cooled them. So fast a quench leaves more disorder than a real glass has, and the composition may really crystallise or unmix. The DFT code calculated the cells in r²SCAN+rVV10 at Γ, without spin. A cell counts as relaxed if no force is over 0.15 eV/Å. A learned potential proposes how the ions follow a strain or a field, and directions in which it slides are pinned. That can leave one cell's modulus a fifth too high. The moduli are Voigt's averages, an upper bound. Neighbours are counted within 0.4 Å of the sum of their covalent radii but not across four-membered rings, and their means are over the atoms. The mean bond length averages each kind of bond's median. The formation energy is from the elements' crystals, in the same build and at the same cutoff but on their own k-meshes, with no correction. The electrons' responses are plain r²SCAN's. ε∞ and the Born charges are by perturbation theory, on a shifted 2×2×2 mesh. The spectrum is the DFT code's, of independent electrons on a 2×2×2 mesh, with the empty bands raised by HSE06's shift. Tauc's line is fitted where α is 100,000 to 400,000 per cm. The index is at 1550 nm, from that spectrum alone. The index leaves out the defects' absorption, below the Tauc gap or under 0.25 eV in r²SCAN. From that cut up to the foot of the range of Tauc's fit, or to 0.2 eV above the cut if that is higher, ε₂ is capped by a curve of Tauc's form, (1 − cut/E)², which is scaled to meet the spectrum there, so that ε₂ falls to zero with no step. That shape is a choice. The index's standard error holds the cut and the cap still. A nearly gapless cell's index can be a fifth from the others'. The gap between a cell's HSE06 levels is left out where its gap at Γ in r²SCAN+rVV10 is under 0.25 eV, as such a cell may have a lower state with spin. In plain r²SCAN the mean gap of the cells whose HSE06 gaps are given is 0.43 eV at Γ, but 0.25 eV on the spectrum's mesh, so a gap at Γ can overstate a cell's band gap.", "check_against_measurements": "None of these values has been checked against measurements.", "density_g_per_cm3": {"mean": 5.724, "standard_error": 0.042, "cells": 4}, "youngs_modulus_gpa": null, "refractive_index": {"mean": 4.522, "standard_error": 0.099, "cells": 4}, "tauc_gap_ev": {"mean": 0.708, "standard_error": 0.036, "cells": 4}, "mean_coordination": {"mean": 2.475, "standard_error": 0.036, "cells": 4}, "mean_bond_length_angstrom": {"mean": 2.83, "standard_error": 0.006, "cells": 4}, "formation_energy_ev_per_atom": {"mean": 0.005, "standard_error": 0.002, "cells": 4}, "reuss_lower_bound_on_youngs_modulus_gpa": null, "neighbours": {"In": {"Te": {"number": 4.125, "median_distance_angstrom": 2.84}}, "Te": {"In": {"number": 0.458, "median_distance_angstrom": 2.84}, "Te": {"number": 1.833, "median_distance_angstrom": 2.825}}}, "spectrum": {"note": "Near and below the gap it includes the defect states that so fast a quench leaves. There one cell's transition can dominate, and so coarse a mesh can exaggerate it.", "photon_energy_ev": [0.2, 0.7, 1.2, 1.7, 2.2, 2.7, 3.2, 3.7], "epsilon_2": [0.0, 5.754, 8.366, 16.526, 19.486, 18.756, 15.153, 10.952]}, "each_cells_hse06_gap_between_levels_at_gamma_ev": [0.734, 0.568, null, 0.734], "hse06_shift_of_the_spectrum_ev": 0.304, "each_cells_refractive_index": [4.566, 4.748, 4.493, 4.268], "notes_on_the_results": {"why_null": "Values of youngs_modulus_gpa and reuss_lower_bound_on_youngs_modulus_gpa that aren't known to be sound are left out.", "remarks": ["Cell 1 gave no response to a field. Its ε∞ was very uneven or far too large, as a level in the gap can make it, and is left out.", "Cell 2 gave no response to a field. Its gap in r²SCAN is under 0.25 eV, at Γ or on a 2×2×2 mesh, which is too narrow for a response to a field.", "Cell 3 gave no response to a field. Its gap in r²SCAN is under 0.25 eV, at Γ or on a 2×2×2 mesh, which is too narrow for a response to a field.", "Cell 4 gave no response to a field. Its gap in r²SCAN is under 0.25 eV, at Γ or on a 2×2×2 mesh, which is too narrow for a response to a field.", "HSE06's highest filled and lowest empty levels at Γ may be a defect's.", "HSE06's shift is how much further apart it puts the six levels on each side of the gap, on average, than r²SCAN does.", "Tauc's line is fitted to the cells' mean r²SCAN spectrum of independent electrons, raised by HSE06's shift, where α is 100,000 to 400,000 cm⁻¹.", "The cells that have a spectrum have a mean density of 5.724 g/cm³.", "These cells' mean spectrum absorbs at the index's wavelength (α is about 60,000 cm⁻¹, before any cap), so that figure is the real part.", "The index depends on the place and the shape of its cut. With a linear ramp from 0.2 eV below the cut to 0.2 eV above it, in place of the cap, it would be 4.610."]}, "run_times": ["melt and quench on a learned NEP in LAMMPS, and an anneal on PET-MAD-S 1.6, of which only 4 hot melts are used here, 6 runs (100 atoms): 1,067 to 1,591 s each on 4 vCPUs (AMD EPYC).", "r²SCAN+rVV10 dynamics in the DFT code, for one of a quench's four stages, 16 runs (100 atoms): 153 to 258 s each on one H100.", "r²SCAN+rVV10 relaxation, 4 runs (100 atoms): 152 to 910 s each on 8 vCPUs (AMD EPYC, Intel Xeon).", "r²SCAN optical spectrum and HSE06 levels in the DFT code, 4 runs (100 atoms): 144 to 449 s each on 16 vCPUs (AMD EPYC, Intel Xeon).", "r²SCAN+rVV10 elastic constants in the DFT code, with the ions' moves proposed by the learned potential PET-MAD-S 1.6, 4 runs (100 atoms): 233 to 324 s each on 16 vCPUs (AMD EPYC, Intel Xeon).", "r²SCAN response to a field in the DFT code (100 atoms): 43 s on one H100.", "r²SCAN+rVV10 force constants in the DFT code, along moves proposed by the learned potential PET-MAD-S 1.6 (100 atoms): 232 s on 16 vCPUs (AMD EPYC)."]}